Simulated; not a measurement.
{"formula": "La6MgGa", "space_group": "I4/mmm", "property": "plasma frequency and Fermi velocity", "method": {"name": "r²SCAN", "program": "The DFT code and BoltzTraP2 26.3.1", "known_error": "In our tests on 28 metals, its plasma frequencies missed the measured ones by 13% in the median and were mostly too high, most of all in the magnets Fe and FeSn, at 1.7 and 2.6 times the measured."}, "notes": ["BoltzTraP2 interpolated the bands from 676 irreducible k-points. The sums over the Fermi surface are at 300 K, without spin–orbit coupling. The plasma frequency is Drude's, unscreened. All electrons are taken to have one mean free path λ, which isn't calculated. Correlations that make electrons heavier are left out.", "These are the figures of the magnetic order that is given, and can change much with that order.", "The remaining notes are on the crystal's structure and ground state.", "r²SCAN can give a metal moments that are too large, or that the real one lacks, and can choose the wrong order."], "structure": {"cell": {"a": 5.506, "c": 17.849}, "sites": [["La", "4e", 0, 0, 0.2503], ["La", "8g", 0, 0.5, 0.105], ["Mg", "2a", 0, 0, 0], ["Ga", "2b", 0, 0, 0.5]], "relaxed_in": "r²SCAN", "starting_structure": "a calculated one from the Alexandria database"}, "values": {"plasma_frequency_eV": 2.49, "rms_fermi_velocity_1e5_m_per_s": 3.14, "resistivity_times_mean_free_path_1e-16_ohm_m2": 27.4, "lowest_plasma_frequency_eV": 1.42, "highest_plasma_frequency_eV": 2.88, "resistivity_times_mean_free_path_along_best_axis_1e-16_ohm_m2": 21.0, "resistivity_times_mean_free_path_along_worst_axis_1e-16_ohm_m2": 70.5}, "ground_state": {"method": "r²SCAN", "program": "dft", "energy_above_hull_meV_per_atom": 33, "magnetic_order": "antiferromagnetic"}, "notes_on_the_results": {"notes": ["The plasma frequency is 2.88 eV in the ab plane and 1.42 along c, with a root mean square of 2.49. On their own k-mesh, these sums have 0.81 states per eV and atom at the Fermi level.", "The resistivity times λ is 21.0 × 10⁻¹⁶ Ω m² in the ab plane and 70.5 along c, with a harmonic mean of 27.4."]}, "run_times": {"this_property": ["r²SCAN single point with band energies, 9 runs (16 atoms, 243 k-points, spin-polarised): from 41 s (bands at 26 k-points) to 3.2 min (bands at 676 k-points) on 16 vCPUs (AMD EPYC), summing to 16 min.", "BoltzTraP2, band interpolation and Boltzmann transport, 5 runs (16 atoms, 30 bands): from 3 s (26 irreducible k-points) to 7 s (676 irreducible k-points) on 4 vCPUs (Intel Xeon), summing to 21 s.", "Together these used 4.4 vCPU-hours."]}}